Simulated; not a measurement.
{"formula": "InNbO4", "space_group": "P2/c", "property": "point defect", "of": {"defect": "F on O's site", "site": ["O", "4g", 0.2403, 0.1188, 0.5985]}, "method": {"name": "r²SCAN supercell at one k-point, searched from several starting structures in PBEsol, relaxed in VASP, given its energies by single points in our DFT code, corrected for its size, and set against HSE06's band edges, with VASP's changes of energy in a larger supercell of 240 atoms", "program": "VASP 6.6.1 for the supercells' structures, with our DFT code for their energies, our DFT code for the band edges and the permittivity, and pydefect 0.10.1 for the correction", "known_error": "Twenty donors' levels were 0.15 eV from measured ones on average, but the seven deeper than 0.1 eV were 0.4 off and the worst 1.4; formation energies were 0.5 eV off for Schottky and Frenkel pairs, nearly all in halides, and a like calculation of neutral oxygen vacancies was 0.8 eV off; those tests had no larger supercell. All those tests but the oxygen vacancies' had VASP's energies for the supercells, and not our DFT code's. The cells weren't relaxed again in our DFT code, which would usually change the energies only slightly. A capture's relaxation and emission peak are more sensitive to that."}, "notes": ["Only the nearest neighbours are listed, so longer bonds may be left out. An element's sites are numbered in the order in which the structure lists them. In such a compound of Nb, HSE06's gap may be too wide as well as too narrow, and the levels' depths err with it. The edges' error also passes into the formation energies of charged states, and of those with a shallow or localised carrier.", "The remaining notes are on the crystal's structure and ground state.", "In a wide-gap oxide of Ti, V, Nb, Ta, Mo or W, the gap in r²SCAN is typically 0 to 15% below the measured edge of absorption, by our tests."], "caution": "Some of these results are doubtful; see the notes after them.", "structure": {"cell": {"a": 4.858, "b": 5.798, "c": 5.153, "beta": 91.02}, "sites": [["In", "2e", 0, 0.1811, 0.25], ["Nb", "2f", 0.5, 0.6782, 0.25], ["O", "4g", 0.2403, 0.1188, 0.5985], ["O", "4g", 0.2851, 0.3974, 0.0615]], "relaxed_in": "r²SCAN", "starting_structure": "a measured one from the Crystallography Open Database"}, "values": {"host_band_gap_eV": 4.8, "stable_charges": [1, 0], "further_charges_may_be_stable": true, "transition_levels": [{"charges": "+1/0", "above_valence_band_eV": 4.0, "below_conduction_band_eV": 0.81, "kind": "electron localised at the defect"}], "formation_energy_with_fermi_level_at_valence_band_top_eV": {"+1": -3.3, "0": 0.69}, "formation_energy_with_fermi_level_in_mid_gap_eV": -0.9, "growth_for_these_energies": {"favours_the_defect": "most", "chemical_potentials_from_elements_at_0_K_eV": {"F": -3.75, "O": -3.21}, "in_equilibrium_with": ["elemental In", "solid InF₂ from Alexandria", "solid NbO₂F from our own calculations"]}, "unpaired_electrons": {"+1": 0, "0": 1}, "capture_of_a_carrier": {"charge_before": 0, "captures": "hole", "zero_phonon_line_eV": 4.0, "relaxation_energy_eV": 0.85, "mean_phonon_energy_meV": 75, "huang_rhys_factor": 11.3, "classical_barrier_to_nonradiative_capture_eV": 2.94, "emission_peak_if_radiative_eV": 3.15, "emission_width_at_300_K_eV": 0.63}}, "ground_state": {"method": "r²SCAN", "program": "our DFT code", "energy_above_hull_meV_per_atom": 0, "magnetic_order": "none"}, "notes_on_the_results": {"notes": ["Charges from +1 to −1 were calculated, in a supercell of 96 atoms whose images lie 11.3 Å apart. There, at one mean-value k-point, away from Γ, VASP relaxed 22 defect structures with PBEsol, and then, with r²SCAN, the best at each charge that the defect held. A relaxation stops, often at its first step in the second functional, once it is predicted to gain under 4 meV more in the first or 8 meV in the second, and that gain is counted. One that runs out of steps may have up to 50 meV left. The size correction (after Kumagai and Oba) uses a static permittivity of 16 to 26 by axis. Each of two sites of O had its own search through the charges. The numbers here are for the site O1, on which the defect costs least in r²SCAN, to within 0.05 eV, at a charge of 0.", "Aligned by the mean electrostatic potential, HSE06's valence-band top lies 0.73 eV below r²SCAN's, and its conduction-band bottom 0.35 eV above r²SCAN's, whose gap is 3.73 eV with the supercell's settings. Unless it is said below, a deep level stays put while those edges move, so its depth changes by that edge's shift.", "The formation energies and levels are from single points in our DFT code with r²SCAN, at the same k-point, on the structures that VASP relaxed: the perfect cell's and the defect's at a charge of +1, and also as the trapped electron distorts it. The elements' energies are our DFT code's too, as the chemical potentials are. The structures, the spins, the orbitals that decide which states count, the changes in the larger supercell and the relaxation that follows a capture are VASP's. So are r²SCAN's own gap and band edges above, and the energy by which the perfect crystal traps a carrier, which therefore compares only roughly with the energies here. Any other structure's energy is VASP's, plus the two codes' difference at the nearest of those charges.", "With r²SCAN, VASP also relaxed the states that are stable or nearly so in a larger supercell, of 240 atoms whose images lie 15.5 Å apart, and corrected them likewise. That changed their energies by 0.00 eV at +1 and −0.03 eV at 0 with the electron trapped. The results include those changes, while the structures, the relaxation that follows a capture and any other state's energy are the first cell's. Counting from the valence-band top, the first cell alone gave (+1/0) at 4.02 eV.", "At the level (+1/0) the electron is localised on a single Nb (one with 1 F and 5 O neighbours). Its energy is taken from the orbital that it fills, in the distorted cell with that orbital empty, since r²SCAN would spread it out, and moves with the conduction-band bottom from r²SCAN to HSE06. It isn't known whether the defect can turn negative, since no starting structure put a second electron into the first one's distortion.", "At a charge of +1, it has 1 Nb at 2.12 Å and 2 In at 2.22 to 2.34 Å, where O had 1 Nb at 1.88 Å and 2 In at 2.16 to 2.24 Å. At a charge of 0 the defect has the localised electron. 79% of its orbital is on one Nb. The Nb's 5 bonds to O, of 1.88 to 2.13 Å, lengthen by between 0.01 and 0.13 Å, and its bond to F, of 2.12 Å, lengthens by 0.05 Å.", "At a charge of 0 the defect can capture a hole from the valence-band top, which frees 4.00 eV. The atoms then move, by 1.7 amu^½ Å in mass-weighted distance, and give 0.85 eV to phonons, so the emission peaks at 3.15 eV. Of that relaxation, 0.27 eV is the correction for the cell's size, mostly for the ions' polarisation beyond it. The motion and its forces are only those within the cell. By the forces that set off that motion, the phonons' mean energy is 75 meV, and so the Huang–Rhys factor is 11. That makes the band 0.59 eV wide at half its height in the cold, and 0.63 eV at 300 K. The two states' parabolas cross 2.9 eV up, which is the classical barrier to capture without light. Any error in HSE06's gap passes into these energies. Stiff modes rule the phonons' mean energy, so the Huang–Rhys factor is a lower bound. The hole is taken from its band's edge, though by this method it first traps itself in this crystal, by 0.57 eV, which would lower the zero-phonon line by as much. In our tests in GaN, this method's emission peaks were 0.15 to 0.9 eV too low.", "At a charge of −1 the extra electrons spread widely from each of the search's usual starting structures that settled in PBEsol, whose conduction band lies too low. A DX centre isn't ruled out.", "The levels on the other site are only for information, and are from r²SCAN's energies in the first supercell, counted from HSE06's valence-band top. On O2 it costs 0.06 eV less in mid-gap, and has (+1/0) at 4.21 eV.", "By this method an electron also traps itself in the perfect crystal, by 0.21 eV, so no more than the rest of its depth binds it to the defect.", "F₂ and O₂ are taken as no richer than at 1000 K and 1 bar, and all else is at 0 K. With the Fermi level less than 3.30 eV above the valence-band top its energy is below zero, so it would form until it had pushed the Fermi level back. The supercell's shape and volume were held, and the strain around this F reaches its images, so the formation energies may be too high or too low."]}, "run_times": {"this_property": ["Our DFT code, r²SCAN single point, 4 runs: from 4 s (12 atoms, 72 k-points) to 72 s (96 atoms, 1 k-point) on 4 vCPUs, summing to 3.4 min.", "Our DFT code, HSE06 single point with band energies (12 atoms, 36 k-points, bands at 12 k-points): 70 s on 16 vCPUs (AMD EPYC).", "Our DFT code, r²SCAN single point with band energies, 2 runs (12 atoms, 128 k-points): 10 s (bands at 4 k-points) and 17 s (bands at 18 k-points) on 4 vCPUs.", "Our DFT code, r²SCAN DFPT Γ-point phonons, permittivity and Born charges with their ground state (12 atoms, 72 k-points, further k-points of its own for the field's response): 79 s on 4 vCPUs (Intel Xeon Platinum 8375C).", "pydefect, finite-size charge corrections, 35 runs: 2 to 4 s each on 4 vCPUs, summing to 91 s.", "Its runs, timed or not, include those on the perfect crystal, and any on an element, but not those behind its hull of competing phases."]}}